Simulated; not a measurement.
{"formula": "LiTb2FeO6", "space_group": "R-3", "property": "orbital make-up of the electronic states", "method": {"name": "r²SCAN+U (U = 2.5 eV on Fe), with Löwdin's projections of the states", "program": "our DFT code", "known_error": "In our tests on eleven compounds of Cr to Ni, VASP's U, which acts on other orbitals than our DFT code's, gave the d states 1 to 9 points more of the valence edge, in one made the lowest empty state another band's, and moved the d states' centre up by up to 0.4 eV and the anion's p down by up to 0.6 in the five where those were compared, while another choice of orbitals often changes a share by 10 to 60% of itself."}, "notes": ["Our DFT code projects the states on free atoms' orbitals, made orthogonal by Löwdin's method, and our own script averages over energy, so counts and shares are approximate.", "A shell's centre is the mean energy of the middle 80% of its filled states, over all its element's atoms, and its marks are the means around their 10% and 90% points. Its count includes its share of the bonds, so a formally empty shell has one too.", "What a shell has below the lowest energy that is counted, as in the 2s bands of N, O and F, is left out, so its count can be short.", "Energies are from the valence-band top, and states are counted down to −12 eV. A shell may have gaps between its marks, so its centre is a mean and needn't be a level. Weight in a distant band can pull a mark far out, and the centre too.", "The U lowers the filled states of the shell that it acts on and raises the empty ones, so these figures depend on its size.", "The shares of the highest filled and the lowest empty state are means over any states that are degenerate with them. Those within 0.3 eV can differ, since a flatter band nearby can outweigh that state.", "The rest of the states lies in shells that aren't named, such as most elements' outer s, or in no orbital, as between the atoms. Most metals' empty p shells aren't projected on, so their neighbours' counts and shares take in part of that weight.", "The d shell of Tb is wide enough to take in part of the neighbours' states, so its weight in the filled states can be too high.", "The remaining notes are on the crystal's structure and ground state.", "Tb is calculated as trivalent, with its 4f electrons held in the core, so their moment and levels are left out. Its PAW file is pslibrary's, regenerated with an added f projector that was set by agreement with VASP.", "Tb's filled 4f level can really lie above the anions' bands, and narrow the gap greatly.", "In our tests on oxides, the gap in r²SCAN with a U missed measured ones by 0.5 eV on average, and was about as often too wide as too narrow.", "r²SCAN+U can choose the wrong magnetic order, or give one to a crystal that really has none."], "structure": {"cell": {"a": 5.373, "c": 12.458}, "sites": [["Li", "3a", 0, 0, 0], ["Tb", "6c", 0, 0, 0.2516], ["Fe", "3b", 0, 0, 0.5], ["O", "18f", 0.0204, 0.4297, 0.2498]], "relaxed_in": "r²SCAN+U (U = 2.5 eV on Fe)", "starting_structure": "a guess, made by putting other elements into another crystal's structure, and relaxing or resizing it with learned potentials"}, "values": {"filled_shells": {"Tb 5d": {"electrons_per_atom": 1.2, "centre_eV": -2.83, "lower_mark_eV": -4.8, "upper_mark_eV": -1.0}, "Fe 3d": {"electrons_per_atom": 5.6, "centre_eV": -5.56, "lower_mark_eV": -6.9, "upper_mark_eV": -2.4}, "O 2p": {"electrons_per_atom": 4.9, "centre_eV": -2.32, "lower_mark_eV": -4.7, "upper_mark_eV": -0.6}}, "shares_within_0.3_eV_of_the_valence_band_top_percent": {"O 2p": 96, "Tb 5d": 1, "Fe 3d": 1, "the rest": 2}, "shares_within_0.3_eV_of_the_conduction_band_bottom_percent": {"Fe 3d": 52, "O 2p": 41, "Tb 5d": 3, "the rest": 4}, "shares_of_the_highest_filled_state_percent": {"O 2p": 98, "Tb 5d": 1, "the rest": 1}, "shares_of_the_lowest_empty_state_percent": {"O 2p": 50, "Fe 3d": 41, "Tb 5d": 4, "the rest": 6}}, "ground_state": {"method": "r²SCAN+U", "program": "our DFT code", "energy_above_hull_meV_per_atom": 41, "magnetic_order_without_4f_moments": "antiferromagnetic"}, "run_times": {"this_property": ["Our DFT code, r²SCAN+U single point with density of states (20 atoms, 100 k-points, 968-point k-mesh for the density of states, spin-polarised): 47 s on 16 vCPUs (AMD EPYC)."]}}